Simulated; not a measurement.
{"film": "amorphous In–Ga oxide (In:Ga = 1:1)", "defect": "one H in an oxygen vacancy", "method": "Plane-wave PAW DFT in VASP 6.6.1, with the potentials In_d, Ga_d_GW, Zn, O and H, at 450 eV, in a periodic amorphous cell of about 72 metal atoms, made self-consistent at the one k-point (¼, ¼, ¼). Each run begins with a rough one in PBEsol, which in a charged cell gives a BRMIX warning, as it starts from neutral atoms. Every run is a single point at a structure that r²SCAN relaxed in our DFT code, in a cell that a learned potential had quenched. A defect's structure is a minimum from a search about one site. It needn't be the lowest there, nor its charge the stable one. The cell has one defect for about 100 O, and a uniform background cancels any charge. Its O are matched to the perfect film's by the least movement, which also names any vacant site, and a distance from the defect is from the nearest of that site and its H. r²SCAN and LAK are meta-GGAs, and HSE06 is a screened hybrid. A quadrupole coupling, as NMR sees it, is C_Q = eQV_zz/h, where V_zz is the largest principal value in size of the electric field gradient at the nucleus, with the atoms at rest and no spin. η is that tensor's asymmetry, from 0 to 1, and near 1 the sign of C_Q means little. Q is 2.85783 for ²H, −25.58 for ¹⁷O, 772 for ¹¹⁵In, 107 for ⁷¹Ga and 122 for ⁶⁷Zn, in mb (Pyykkö, Mol. Phys. 116, 1328, 2018), the last good to 8%. The cores are frozen, so their polarisation is left out. The atoms described are any H, any hydroxyl's O, the nearest metal to any H on metal and, where electrons are trapped, the nearby metal or pair of metals whose spheres gain most s electrons in r²SCAN. Beside an H, those must also match the metals that hold the electrons in our DFT code. If that leaves no O or no metal, the most changed one is added, which is that within 4 Å whose 1s level the defect moves most, up or down. In, Ga and Zn count as bonded to O within 2.65, 2.35 and 2.5 Å, and to H within 2.45, 2.2 and 2.25, and H to O within 1.3.", "film's_making": "The film is modelled by 8 cubic, periodic and stoichiometric cells of 180 atoms, with no surface and no hydrogen of their own. A learned potential cooled each from a melt, at 10 K/ps from 1,900 to 700 K, at no pressure. r²SCAN relaxed the cells to zero pressure, though a cube keeps a shear stress of about 1 GPa, and aged them: it put a vacancy (neutral, and +2) or a proton at each O, or a hydride beside each metal atom, relaxed, undid that and relaxed again, and kept any form that was over 0.04 eV lower with no O–O or metal–metal bond. A wider search can still find lower ones. A sputtered or ALD film isn't made so, and its structure may differ.", "known_errors": "Against PySCF's r²SCAN with all electrons in 11 small molecules, the gradients at In, Ga and Zn were on average 10 to 12% too small with the usual potentials, and 2 to 4% with semicore ones, which free the next s and p shells. With either they were about 4% too small at O, and 3% too large at H. In four cells of amorphous InGaZnO₄, semicore potentials raised In's by 10%, Ga's by 9% and Zn's by 4%. No value here is corrected for that. In five defects' cells with the usual potentials, a cutoff of 600 eV or four k-points moved an element's in r²SCAN by under 1% on average. No larger cell was tried, and no second code has repeated a film.", "lab_check": "Against seven measured couplings of Zn, Ga and O in crystalline oxides and hydroxides, r²SCAN's median miss was 20%, which misses our bar of 15%, LAK's 20% and HSE06's 18%. r²SCAN's were 20 to 26% too small at three Ga, 43% at the one Zn, and up to 17% too large at three O. With semicore potentials, which we tried afterwards, its median miss was 18%. We found none at In or H, or in a film.", "series": "Quadrupole couplings: single H atoms in oxygen vacancies in amorphous In–Ga oxide (In:Ga = 1:1)", "cell": {"name": "cell 3, site 149", "atoms_with_no_defect": "In36 Ga36 O108", "side_Å": 13.2, "film's_density_g/cm³": 6.02}, "charge": "−1", "hydrogen_is": "H on metal", "metals_about_the_vacant_site_in_the_perfect_film": "InGa3", "atoms_within_4_Å_of_the_defect_or_described_below,_by_their_numbers_in_this_cell,_xyz_in_Å": "the vacant site: 1.11 -0.05 -1.44; H 179: 0.00 0.00 0.00; In 19: 1.85 0.55 -2.57; Ga 48: -0.60 1.15 -1.00; Ga 68: 2.04 -0.88 -0.27; In 31: -0.53 -0.62 1.73; O 107: -0.28 0.97 -2.78; O 113: 0.95 -1.89 0.89; O 106: -2.24 0.37 -0.79; O 157: 0.36 2.46 -0.14; O 121: 2.39 0.61 1.04; O 82: 1.73 -2.66 -1.45; O 143: 0.97 -1.01 -3.97; Ga 53: 0.53 -2.34 -2.83; O 132: -1.14 1.32 2.22; O 103: 2.96 2.34 -1.46; O 120: -0.92 -2.32 -1.74; Ga 69: 2.14 2.26 0.25; O 160: 3.88 -1.25 -0.45; O 169: -2.21 -1.93 1.58; O 122: 2.62 1.68 -4.13; In 0: 0.02 -3.55 -0.22; In 15: -2.83 -1.44 -1.69; In 29: -0.69 0.25 -4.73; O 166: -0.26 -1.90 3.42", "about_this_form": ["A wider search in r²SCAN has since found a lower form at this site and charge.", "Its H is bonded as at charge +1, and metals nearby trap the two further electrons. Except in Ga-rich films with no In, such forms nearly always lie over their site's form at +1 in HSE06, even with the Fermi level at the conduction edge.", "The film doesn't go back once this defect is undone, so its changes include a lasting rearrangement."], "nuclei": [{"nucleus": "²H of atom 179", "is": "an H on metal", "neighbours_(and_how_many_O_each_metal_has)": "Ga at 1.64 Å (3 O), In at 1.91 Å (4 O); nearest O at 2.29 and 2.40 Å", "C_Q_MHz": {"r²SCAN": 0.074, "LAK": 0.076, "HSE06": 0.075}, "η": {"r²SCAN": 0.39, "LAK": 0.39, "HSE06": 0.4}}, {"nucleus": "¹⁷O of atom 106", "is": "the most changed O within 4 Å", "neighbours_(and_how_many_O_each_metal_has)": "Ga at 1.83 Å (3 O), In at 2.06 Å (6 O), In at 2.10 Å (5 O)", "from_the_defect_Å": 2.4, "in_the_perfect_film": "Ga at 1.82 Å (4 O), In at 2.23 Å (5 O), In at 2.39 Å (6 O), In at 2.41 Å (5 O)", "moved_from_there_Å": 0.6, "in_the_perfect_film_in_r²SCAN": {"C_Q_MHz": -2.43, "η": 0.94}, "C_Q_MHz": {"r²SCAN": -4.23, "LAK": -4.05, "HSE06": -4.36}, "η": {"r²SCAN": 0.87, "LAK": 0.79, "HSE06": 0.92}}, {"nucleus": "⁷¹Ga of atom 48", "is": "the nearest metal to an H on metal", "neighbours": "O at 1.82, 1.83 and 1.84 Å; H at 1.64 Å; nearest metal In at 2.97 Å", "from_the_defect_Å": 1.64, "in_the_perfect_film": "O at 1.82, 1.83, 1.84 and 1.92 Å; nearest metal In at 2.77 Å", "moved_from_there_Å": 0.25, "in_the_perfect_film_in_r²SCAN": {"C_Q_MHz": 23.8, "η": 0.15}, "C_Q_MHz": {"r²SCAN": 29.9, "LAK": 30.1, "HSE06": 30.9}, "η": {"r²SCAN": 0.37, "LAK": 0.37, "HSE06": 0.39}}, {"nucleus": "¹¹⁵In of atom 19", "is": "a metal with a share of the trapped electrons", "neighbours": "O at 2.07, 2.18, 2.28 and 2.38 Å; nearest metal Ga at 2.72 Å", "from_the_defect_Å": 1.48, "in_the_perfect_film": "O at 2.06, 2.16, 2.18, 2.22, 2.25 and 2.30 Å; nearest metal Ga at 2.77 Å", "moved_from_there_Å": 0.99, "s_electrons_gained_in_r²SCAN": 0.19, "in_the_perfect_film_in_r²SCAN": {"C_Q_MHz": -272, "η": 0.14}, "C_Q_MHz": {"r²SCAN": -399, "LAK": -417, "HSE06": -425}, "η": {"r²SCAN": 0.71, "LAK": 0.67, "HSE06": 0.7}}, {"nucleus": "⁷¹Ga of atom 68", "is": "a metal with a share of the trapped electrons", "neighbours": "O at 1.89, 1.89, 2.02 and 2.16 Å; nearest metal In at 2.72 Å", "from_the_defect_Å": 1.71, "in_the_perfect_film": "O at 1.86, 1.89, 1.90, 1.94 and 2.05 Å; nearest metal Ga at 3.00 Å", "moved_from_there_Å": 0.2, "s_electrons_gained_in_r²SCAN": 0.07, "in_the_perfect_film_in_r²SCAN": {"C_Q_MHz": -18.2, "η": 0.67}, "C_Q_MHz": {"r²SCAN": -17.7, "LAK": -18.0, "HSE06": -18.3}, "η": {"r²SCAN": 0.69, "LAK": 0.8, "HSE06": 0.7}}], "other_atoms_within_4_Å": {"columns": "the atom (and its neighbours), its distance from the defect in Å, C_Q in MHz in the perfect film in r²SCAN, the same here in r²SCAN, LAK and HSE06, and η here in r²SCAN", "rows": ["In 31 (4 O and 1 H, was 5 O) 1.91 -311 272 268 285 0.39", "O 107 (In2Ga) 2.18 4.66 -5.66 -5.37 -5.89 0.91", "O 113 (In2Ga) 2.30 5.63 4.13 3.80 4.34 0.53", "O 157 (InGa2) 2.49 5.44 6.44 6.08 6.61 0.55", "O 121 (InGa2) 2.68 5.07 5.00 4.62 5.21 0.47", "O 82 (In2Ga2) 2.69 -2.29 -3.08 -2.98 -3.22 0.15", "O 143 (In3Ga) 2.71 -2.12 -1.37 -1.36 -1.39 0.39", "Ga 53 (4 O, was 5 O) 2.74 -18.6 -16.5 -16.5 -17.2 0.93", "O 132 (InGa2) 2.82 6.33 6.27 5.87 6.46 0.19", "O 103 (In3Ga) 3.02 2.57 4.47 4.32 4.64 0.07", "O 120 (In2Ga) 3.04 6.12 6.03 5.68 6.25 0.41", "Ga 69 (4 O) 3.04 -18.2 14.5 14.5 14.9 0.85", "O 160 (InGa2) 3.18 2.97 4.67 4.34 4.93 0.53", "O 169 (In2Ga) 3.33 3.75 4.15 3.79 4.46 0.25", "O 122 (InGa2) 3.54 3.92 4.15 3.87 4.37 0.26", "In 0 (6 O) 3.56 191 172 170 181 0.68", "In 15 (5 O) 3.60 331 350 346 369 0.30", "In 29 (5 O) 3.76 206 -105 -104 -113 0.83", "O 166 (InGa2) 3.92 4.48 4.30 4.06 4.43 0.96"]}, "run_times": ["r²SCAN ground state, with core levels and field gradients, in VASP, 2 runs (180 atoms): 501 to 560 s each on 16 vCPUs (Intel Xeon).", "LAK ground state, with core levels and field gradients, in VASP (180 atoms): 1,040 s on 16 vCPUs (AMD EPYC).", "HSE06 ground state, with core levels and field gradients, in VASP (180 atoms): 3,137 s on 16 vCPUs (AMD EPYC)."]}